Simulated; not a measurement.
{"formula": "Cs4Sn2Te7", "space_group": "C2/c", "property": "Bader charges", "method": {"name": "r²SCAN+rVV10, with Bader's analysis of the density", "program": "our DFT code", "known_error": "In our tests on over 100 crystals, our DFT code's and VASP's mean charges of an element differed by 0.01 e in the median, and by about 0.3 e at most, in perchlorates, where our DFT code's match a calculation with all the electrons."}, "notes": ["Sites are numbered by element in the order of the structure's list, and are given only where an element's atoms differ by 0.05 e or more.", "A Bader charge is not an oxidation state: in a salt it's usually smaller, and in an alloy it also counts how the atoms share the space.", "Our own script averages the atoms' charges, and gives any maximum of the density on a bond between two like atoms of a non-metal or metalloid to those atoms.", "The values leave out spin–orbit coupling.", "The remaining notes are on the crystal's structure and ground state.", "The gap in r²SCAN+rVV10 is typically 20 to 30% too narrow, by our tests.", "With spin–orbit coupling a gap in r²SCAN+rVV10 is usually too narrow, so it needn't be nearer the real one than the gap without."], "caution": "The crystal's structure or ground state is in some doubt; see the notes after the results.", "values": {"mean_charges_e": {"Cs": 0.78, "Sn": 0.78, "Te": -0.67}, "charges_of_unlike_sites_e": {"Te1": -0.64, "Te2": -0.35, "Te3": -0.85, "Te4": -0.83}, "mean_basin_volumes_Å3": {"Cs": 41.5, "Sn": 25.7, "Te": 52.6}}, "structure": {"cell": {"a": 16.515, "b": 7.838, "c": 19.025, "beta": 105.84}, "sites": [["Cs", "8f", 0.0915, 0.2261, 0.4366], ["Cs", "8f", 0.2429, 0.2116, 0.8532], ["Sn", "8f", 0.0471, 0.2691, 0.6526], ["Te", "4e", 0, 0.9594, 0.25], ["Te", "8f", 0.0776, 0.429, 0.2371], ["Te", "8f", 0.0853, 0.2797, 0.9674], ["Te", "8f", 0.2047, 0.2019, 0.6431]], "relaxed_in": "r²SCAN+rVV10", "starting_structure": "a calculated one from the Materials Project"}, "ground_state": {"method": "r²SCAN+rVV10", "program": "our DFT code", "energy_above_hull_meV_per_atom": 6, "magnetic_order": "none"}, "notes_on_the_results": {"notes": ["The remaining notes are on the crystal's structure and ground state.", "The ground state's band edges weren't searched for again with spin–orbit coupling, so its gap with that may be too wide."]}, "run_times": {"this_property": ["Our DFT code, r²SCAN+rVV10 single point with Bader charges (26 atoms, 36 k-points): 46 s on 16 vCPUs (AMD EPYC)."]}}